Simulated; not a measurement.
{"formula": "NH4RbSO4", "space_group": "Pnma", "property": "refractive index and optical absorption", "method": {"name": "r²SCAN by independent particles, moved to HSE06's gap, without excitons, local fields, phonons or spin–orbit coupling", "program": "dft", "known_error": "In our tests on 54 crystals with direct gaps over 1.2 eV, it missed the refractive index measured below the gap by 3% on average, while Abbe numbers were about a quarter too high, and absorption near the edge was often only half the measured."}, "notes": ["The onsets share the error of HSE06's gap. In our tests on 19 crystals other than halides to which it gave over 6 eV, HSE06 missed the measured gap, mostly an edge of absorption, by 0.65 eV on average, and was usually too narrow.", "The remaining notes are on the crystal's structure and ground state.", "The gap in r²SCAN is typically 20 to 30% too narrow, by our tests."], "caution": "The crystal's structure or ground state is in some doubt; see the notes after the results.", "values": {"refractive_index_at_long_wavelengths": 1.54, "electronic_permittivity": 2.37, "refractive_index_at_589_nm": 1.55, "refractive_index_at_589_nm_by_polarisation": {"along a": 1.56, "along b": 1.54, "along c": 1.54}, "birefringence_at_long_wavelengths": 0.016, "birefringence_at_589_nm": 0.017, "abbe_number": 84, "onset_of_direct_absorption_at_1_per_μm_eV": 8.53, "onset_above_band_gap_eV": 1.48, "onset_of_direct_absorption_at_10_per_μm_eV": 9.11, "direct_absorption_at_589_nm_per_μm": 0, "efficiency_of_an_ideal_solar_cell_0.5_μm_thick_by_direct_absorption_percent": 0.0}, "structure": {"cell": {"a": 7.637, "b": 6.092, "c": 10.605}, "sites": [["Rb", "4c", 0.1777, 0.25, 0.104], ["N", "4c", 0.4608, 0.25, 0.8009], ["H", "4c", 0.0801, 0.25, 0.6526], ["H", "4c", 0.4773, 0.25, 0.7056], ["H", "8d", 0.1122, 0.6149, 0.3266], ["S", "4c", 0.2336, 0.25, 0.4293], ["O", "4c", 0.0424, 0.25, 0.4117], ["O", "4c", 0.2783, 0.25, 0.5665], ["O", "8d", 0.1895, 0.5507, 0.8699]], "relaxed_in": "r²SCAN", "starting_structure": "a calculated one from the Alexandria database"}, "ground_state": {"method": "r²SCAN", "program": "dft", "energy_above_hull_meV_per_atom": 4, "magnetic_order": "none"}, "notes_on_the_results": {"notes": ["Every transition is moved up by 1.13 eV, which makes the least direct gap 7.05 eV, as in HSE06. That is also its band gap.", "The transition across r²SCAN's least direct gap, at Γ, is forbidden or nearly so: its Kane energy 2|p|²/m is under 0.01 eV. The first transition at that point whose mean Kane energy is 1 eV or more lies 1.79 eV higher.", "Direct absorption that is under 1 per μm, but can still matter in a thick piece, begins at the least direct gap of 7.05 eV.", "Some polarisation reaches 1 per μm at 8.25 eV, and at 8.75 eV all of them do, a spread of 0.51 eV. By axis, it is first reached at 8.25 eV along a, 8.75 eV along b and 8.74 eV along c.", "Up to 14 eV, the mean ε₂, smoothed by 0.1 eV, has peaks of 2.5 at 10.3 eV, 2.4 at 11.2 eV and 2.4 at 12.1 eV.", "The remaining notes are on the crystal's structure and ground state.", "The crystal's relaxation moved far from the starting structure."]}, "run_times": {"this_property": ["HSE06 single point with band energies (44 atoms, 12 k-points, bands at 6 k-points): 27 s on 16 vCPUs (Intel Xeon).", "r²SCAN single point with independent-particle optics (44 atoms, 36 k-points, 18-point k-mesh for the optics, 218 bands, k·p interpolation between the k-points): 3.0 min on 4 vCPUs (Intel Xeon).", "r²SCAN single point with independent-particle optics (44 atoms, 36 k-points, 1 k-point for the optics, 81 empty bands): 37 s on 16 vCPUs (Intel Xeon).", "Together these used 29 vCPU-minutes."]}}